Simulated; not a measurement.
{"material": "amorphous SiO₂/largely crystalline HfO₂ with an oxide layer of 75% Ba and 25% Pb", "family": "dipole layers between amorphous silica and largely crystalline hafnia", "design": {"dopant": "Pb", "codopant": "Ba", "share": 75}, "added_cations_1e14_per_cm2": {"Ba": 5.44, "Pb": 1.81}, "method": "Learned potentials made this structure. NEP89 quenched the two films, and PET-MAD relaxed them, and then, with every mass set to 25 u, melted the middle of the stack at 5000 K, held it at 3200 K for 4.5 ps, cooled it to 1400 K in 9 ps and then to 100 K, and relaxed it. r²SCAN at 500 eV (PAW, Γ point, dipole correction) then relaxed it for up to 12 steps, towards 0.12 eV/Å. Atoms tagged 0 stayed where the potentials put them, and those tagged 2 moved as one body. The undoped stacks' and crystalline oxides' values were calculated beforehand in the DFT code, with the same PAW files. A threshold shift is the vacuum step of a blank, which is the same stack with a layer of HfO₂, less this stack's.", "check_against_measurements": "This method missed its check: for six elements, differences between mean shifts were 0.32 V off, where 0.25 was allowed and predicting no change gives 0.44. That supports a large change's direction, and not its size. The other quantities are unchecked. No measured shift was compared for Ba. No measured shift was compared for Pb.", "limits": "There is no silicon channel, gate metal or fixed charge, and the layer was put at the interface by hand. The potentials have no explicit long-range electrostatics. PET-MAD's energies favour large dipoles more than r²SCAN's do, so it probably exaggerates differences between layers. The slab's free faces can set its gap. The melt's height is fixed by an assumed volume for each oxide, which the added thickness mostly repeats.", "note": "This is one small glass. Its step scatters from glass to glass by 0.6 to 1.2 V, depending on the layer, so only the mean of many is a prediction. A state's shares are as the DFT code divides it among the atoms, and another division would give other shares.", "zero_of_the_shifts": "The blank only adds HfO₂ to HfO₂, which should shift nothing, yet its vacuum step lies 0.26 ± 0.05 V from that of the stack with no layer, for an unknown cause. So the zero of these shifts is unsure by about that much, and those from the blank were mostly more negative than the measured ones.", "threshold_shift_of_all_cells_V": {"mean": -1.368, "standard_error": 0.085, "cells": 128, "mean_from_the_stack_with_no_layer": -1.103}, "r2SCAN": {"vacuum_step_hafnia_less_silica_eV": 0.183, "slab_gap_eV": 3.984, "highest_filled_state_shares": {"Si": 0.01, "O": 0.76, "Hf": 0.03, "Pb": 0.18, "Ba": 0.01}, "lowest_empty_state_shares": {"Si": 0.13, "O": 0.59, "Hf": 0.01, "Pb": 0.19, "Ba": 0.09}, "threshold_shift_V": -1.691, "largest_force_left_eV_per_angstrom": 0.381, "dopants": {"Ba": {"effective_coordination_number": 4.69, "oxygen_bond_angstrom": 2.664, "share_of_its_oxygens_on_Si": 0.62, "share_of_its_oxygens_on_Hf": 0.45}, "Pb": {"effective_coordination_number": 3.48, "oxygen_bond_angstrom": 2.33, "share_of_its_oxygens_on_Si": 0.5, "share_of_its_oxygens_on_Hf": 0.62}}, "Si_O_Si_bridges": 42, "oxygens_on_one_Si": 12, "O_O_bonds": 0}, "structure_from_the_learned_potentials": {"cell_angstrom": [10.5, 10.5, 30.0], "elements": "Si O O O O O O Si O Si O O Si O Si Si O O O O O O O Si O Si Si Si O Si O O Si O Si O O O Si Si O O O O O O Si Si O O O O O O Si Si O O O O O Si Si O O O O Si O Si O Si O Hf Hf O Hf Hf Hf O O Hf Hf O O Hf Hf O Hf O O O O O O O Hf O Hf Hf O O O Hf O O O O O O Hf O O Hf O O O Hf O O O Hf O O O Hf O Hf O O O O O O O Hf Hf O Hf Hf O O O O O O O O Pb O Ba Pb O Ba Ba O Ba O Ba Ba", "tags": "0001010101010001011001101010100111000001011010011110001100101100101111101222212122212212112121222111122122112211111112222221122111212121122121111111111111111111", "positions_angstrom": [[4.192, 7.309, 6.443], [10.113, 2.678, 7.119], [5.676, 0.878, 5.321], [4.714, 10.442, 12.046], [7.445, 2.252, 6.826], [3.609, 7.228, 17.875], [2.158, 2.069, 6.597], [4.521, 6.659, 13.769], [2.629, 6.923, 6.215], [0.42, 8.22, 12.255], [1.363, 6.406, 8.544], [2.082, 5.244, 10.698], [7.486, 5.762, 8.777], [6.693, 7.176, 8.664], [5.198, 10.013, 6.14], [8.995, 0.204, 9.893], [8.448, 8.192, 6.576], [7.696, 5.142, 10.239], [8.87, 5.611, 12.61], [10.499, 6.681, 6.176], [5.989, 3.708, 5.453], [3.832, 3.576, 10.59], [9.391, 8.732, 12.344], [3.377, 1.341, 7.393], [9.755, 5.652, 15.191], [1.363, 6.176, 6.916], [0.48, 1.676, 15.284], [5.959, 2.256, 6.203], [7.587, 9.865, 13.926], [1.162, 3.162, 7.279], [6.44, 9.789, 7.161], [9.276, 3.21, 11.795], [0.873, 6.079, 10.059], [0.055, 0.251, 15.984], [8.837, 1.728, 7.424], [5.156, 6.067, 6.084], [8.263, 9.516, 8.979], [6.666, 4.734, 7.823], [5.213, 7.354, 9.281], [0.25, 2.954, 12.535], [4.788, 8.552, 5.537], [6.751, 8.554, 11.907], [0.578, 7.485, 10.768], [4.737, 2.256, 7.303], [8.062, 0.239, 11.286], [1.644, 3.34, 8.835], [6.424, 5.077, 6.229], [7.989, 9.513, 12.419], [1.973, 2.185, 15.599], [0.558, 7.006, 13.335], [1.419, 2.748, 11.427], [8.926, 6.031, 8.094], [8.643, 1.626, 9.031], [3.774, 10.405, 6.809], [5.177, 8.921, 11.832], [8.9, 4.717, 11.236], [4.245, 7.67, 8.041], [7.83, 5.786, 5.728], [4.832, 8.581, 10.257], [1.404, 4.589, 6.592], [0.225, 1.75, 13.616], [10.154, 5.714, 13.657], [8.938, 6.659, 6.583], [8.978, 0.225, 6.811], [0.014, 0.004, 10.094], [2.813, 1.052, 8.89], [0.559, 4.357, 13.345], [2.22, 3.645, 10.327], [10.142, 5.082, 10.262], [4.918, 4.722, 11.258], [4.251, 8.047, 12.863], [8.029, 9.513, 7.369], [9.566, 1.819, 18.924], [9.479, 1.503, 24.252], [4.231, 9.336, 23.151], [0.732, 7.897, 24.676], [5.98, 1.501, 24.253], [0.723, 2.965, 19.429], [9.479, 6.752, 24.251], [7.49, 2.384, 17.36], [2.481, 8.22, 22.859], [7.729, 9.339, 23.155], [2.48, 6.749, 24.248], [4.213, 4.287, 21.052], [0.726, 5.457, 24.618], [0.73, 4.086, 23.15], [9.648, 5.791, 20.47], [7.725, 5.459, 24.625], [2.462, 0.456, 20.454], [0.658, 9.628, 20.884], [7.731, 2.651, 24.678], [1.598, 9.262, 12.37], [5.98, 2.972, 22.863], [3.981, 6.745, 20.591], [7.731, 7.9, 24.679], [4.229, 7.898, 24.677], [7.728, 4.089, 23.153], [9.555, 4.367, 19.016], [7.557, 8.564, 18.672], [5.916, 0.438, 20.62], [7.455, 1.746, 20.414], [2.48, 2.969, 22.858], [4.228, 2.648, 24.677], [4.366, 8.306, 19.397], [7.725, 0.21, 24.627], [9.468, 0.25, 22.668], [4.824, 9.841, 15.473], [4.519, 5.472, 12.644], [0.732, 2.648, 24.676], [2.475, 0.245, 22.666], [2.478, 5.409, 20.49], [7.776, 9.624, 20.939], [2.854, 9.63, 18.954], [6.508, 8.942, 15.406], [2.087, 4.404, 18.781], [7.606, 9.979, 16.776], [0.693, 1.64, 20.944], [0.73, 9.336, 23.15], [9.478, 8.224, 22.863], [5.975, 0.249, 22.667], [0.726, 0.207, 24.62], [4.23, 4.087, 23.15], [2.476, 5.495, 22.666], [7.731, 4.643, 20.962], [6.722, 7.642, 17.032], [5.98, 6.749, 24.252], [5.974, 5.498, 22.665], [5.789, 5.494, 20.534], [0.732, 4.283, 21.064], [4.264, 9.531, 21.107], [4.23, 0.206, 24.623], [4.286, 1.43, 20.164], [5.981, 8.222, 22.864], [1.971, 1.579, 18.77], [9.467, 5.499, 22.666], [7.79, 3.271, 19.181], [9.542, 0.324, 20.536], [9.479, 2.973, 22.863], [2.48, 1.5, 24.25], [8.952, 0.902, 17.163], [4.229, 5.456, 24.621], [6.232, 7.294, 19.669], [8.92, 7.188, 19.277], [0.936, 6.7, 20.234], [9.786, 2.59, 15.969], [5.831, 9.797, 18.929], [6.119, 3.733, 11.559], [5.938, 7.022, 14.528], [3.108, 10.31, 13.775], [3.467, 6.287, 14.916], [2.138, 9.421, 9.657], [5.073, 6.041, 16.838], [6.161, 4.415, 18.88], [0.824, 8.326, 18.266], [1.699, 4.754, 16.09], [9.248, 9.882, 18.681], [7.783, 4.125, 15.376], [4.98, 5.942, 10.096], [5.726, 1.684, 10.253], [4.045, 1.144, 17.396]]}, "structure_after_r2SCAN": {"cell_angstrom": [10.5, 10.5, 30.0], "elements": "Si O O O O O O Si O Si O O Si O Si Si O O O O O O O Si O Si Si Si O Si O O Si O Si O O O Si Si O O O O O O Si Si O O O O O O Si Si O O O O O Si Si O O O O Si O Si O Si O Hf Hf O Hf Hf Hf O O Hf Hf O O Hf Hf O Hf O O O O O O O Hf O Hf Hf O O O Hf O O O O O O Hf O O Hf O O O Hf O O O Hf O O O Hf O Hf O O O O O O O Hf Hf O Hf Hf O O O O O O O O Pb O Ba Pb O Ba Ba O Ba O Ba Ba", "tags": "0001010101010001011001101010100111000001011010011110001100101100101111101222212122212212112121222111122122112211111112222221122111212121122121111111111111111111", "positions_angstrom": [[4.192, 7.309, 6.443], [10.113, 2.678, 7.119], [5.676, 0.878, 5.321], [4.687, 10.522, 11.892], [7.445, 2.252, 6.826], [3.074, 7.671, 17.559], [2.158, 2.069, 6.597], [4.303, 6.892, 13.621], [2.629, 6.923, 6.215], [0.335, 8.293, 12.281], [1.363, 6.406, 8.544], [2.031, 5.281, 10.71], [7.486, 5.762, 8.777], [6.693, 7.176, 8.664], [5.198, 10.013, 6.14], [8.994, 0.209, 9.886], [8.448, 8.192, 6.576], [7.62, 5.072, 10.195], [8.71, 5.681, 12.517], [10.499, 6.681, 6.176], [5.989, 3.708, 5.453], [3.794, 3.625, 10.629], [9.293, 8.785, 12.346], [3.377, 1.341, 7.393], [9.448, 5.801, 15.091], [1.363, 6.176, 6.916], [-0.082, 1.957, 15.204], [5.959, 2.256, 6.203], [7.399, 10.063, 13.808], [1.162, 3.162, 7.279], [6.44, 9.789, 7.161], [9.189, 3.246, 11.672], [0.846, 6.149, 10.071], [-0.563, 0.629, 16.032], [8.837, 1.728, 7.424], [5.156, 6.067, 6.084], [8.263, 9.516, 8.979], [6.666, 4.734, 7.823], [5.213, 7.354, 9.281], [0.115, 3.018, 12.489], [4.788, 8.552, 5.537], [6.682, 8.6, 11.854], [0.566, 7.564, 10.778], [4.737, 2.256, 7.303], [8.027, 0.284, 11.233], [1.644, 3.34, 8.835], [6.424, 5.077, 6.229], [7.893, 9.581, 12.379], [1.335, 2.596, 15.612], [0.433, 7.041, 13.311], [1.349, 2.812, 11.439], [8.926, 6.031, 8.094], [8.643, 1.626, 9.031], [3.774, 10.405, 6.809], [5.117, 8.989, 11.697], [8.846, 4.76, 11.182], [4.245, 7.67, 8.041], [7.83, 5.786, 5.728], [4.918, 8.708, 10.09], [1.404, 4.589, 6.592], [-0.008, 1.8, 13.531], [9.958, 5.788, 13.605], [8.938, 6.659, 6.583], [8.978, 0.225, 6.811], [0.014, 0.012, 10.082], [2.813, 1.052, 8.89], [0.361, 4.435, 13.28], [2.181, 3.685, 10.34], [10.084, 5.193, 10.248], [4.859, 4.78, 11.324], [4.052, 8.034, 12.451], [8.029, 9.513, 7.369], [8.703, 2.355, 18.742], [8.576, 2.015, 24.059], [3.328, 9.848, 22.958], [-0.171, 8.409, 24.483], [5.077, 2.013, 24.06], [-0.134, 3.456, 19.247], [8.576, 7.264, 24.058], [6.865, 3.178, 17.049], [1.578, 8.732, 22.666], [6.826, 9.851, 22.962], [1.577, 7.261, 24.055], [3.323, 4.768, 20.869], [-0.176, 5.969, 24.425], [-0.173, 4.598, 22.957], [8.813, 6.253, 20.334], [6.822, 5.971, 24.432], [1.553, 0.898, 20.253], [-0.276, 10.126, 20.634], [6.828, 3.163, 24.486], [1.489, 9.353, 12.453], [5.077, 3.484, 22.67], [3.08, 7.233, 20.364], [6.828, 8.413, 24.486], [3.326, 8.41, 24.484], [6.826, 4.601, 22.96], [8.718, 4.892, 18.849], [6.725, 9.07, 18.792], [4.978, 0.963, 20.42], [6.529, 2.225, 20.101], [1.577, 3.481, 22.665], [3.325, 3.16, 24.484], [3.485, 8.77, 19.163], [6.822, 0.722, 24.434], [8.565, 0.762, 22.475], [4.182, 10.165, 14.996], [4.489, 5.516, 12.719], [-0.171, 3.16, 24.483], [1.572, 0.757, 22.473], [1.599, 5.895, 20.323], [6.882, 10.12, 20.745], [1.946, 10.041, 18.736], [6.0, 9.5, 15.199], [1.263, 4.855, 18.625], [6.646, 11.034, 16.242], [-0.2, 2.143, 20.781], [-0.172, 9.848, 22.958], [8.576, 8.736, 22.67], [5.072, 0.761, 22.474], [-0.176, 0.719, 24.427], [3.327, 4.599, 22.957], [1.574, 6.007, 22.473], [6.85, 5.134, 20.77], [6.256, 8.411, 16.898], [5.077, 7.262, 24.059], [5.071, 6.01, 22.472], [4.891, 5.955, 20.362], [-0.141, 4.775, 20.884], [3.354, 10.032, 20.901], [3.327, 0.719, 24.43], [3.356, 1.919, 19.938], [5.078, 8.734, 22.671], [1.057, 2.002, 18.6], [8.565, 6.011, 22.473], [6.945, 3.817, 18.946], [8.655, 0.872, 20.332], [8.577, 3.486, 22.67], [1.577, 2.012, 24.057], [8.169, 1.518, 16.9], [3.327, 5.968, 24.428], [5.354, 7.743, 19.503], [8.075, 7.707, 19.25], [0.083, 7.173, 19.979], [9.089, 2.86, 15.517], [4.943, 10.283, 18.744], [6.061, 3.8, 11.678], [5.646, 7.438, 14.382], [2.867, 10.919, 13.381], [3.206, 6.546, 14.719], [2.188, 9.443, 9.756], [4.769, 6.597, 16.728], [5.262, 4.907, 18.704], [-0.178, 8.855, 18.031], [1.435, 5.249, 16.052], [8.27, 10.432, 18.438], [7.197, 4.505, 14.837], [4.938, 5.993, 10.148], [5.801, 1.778, 10.252], [3.134, 1.463, 17.209]]}, "run_times": ["melt and quench of 2 cells with the learned potential PET-MAD, 64 runs (160 atoms): 2,989 to 5,808 s each on 4 vCPUs (AMD EPYC, Intel Xeon).", "r²SCAN relaxation, 128 runs (160 atoms): 133 to 1,210 s each on 16 vCPUs (AMD EPYC, Intel Xeon).", "HSE06 single point, 4 runs (160 atoms): 426 to 1,100 s each on 16 vCPUs (AMD EPYC, Intel Xeon)."]}